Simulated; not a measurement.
{"formula": "K2C2O4·H2O", "space_group": "C2/c", "property": "Seebeck coefficient against doping and temperature", "of": {"carriers": "electrons"}, "method": {"name": "Boltzmann equation at a constant relaxation time, on r²SCAN's bands with spin–orbit coupling", "program": "The DFT code and BoltzTraP2 26.3.1", "known_error": "In our only tests with gaps over 1 eV in r²SCAN, on three oxides and TiCoSb, whose gaps reach 2.2 eV, it fell short of all 14 measured coefficients, typically by a third. Our checks add no k-points between the lines that a note describes, so a value can occasionally be off by several times what they show, above all where many bands cross near an edge, as in a supercell."}, "notes": ["Each mass is that of one parabolic band with as many electrons and the same conductivity or Seebeck coefficient.", "The values without an axis are for grains of all orientations side by side. In so low a symmetry the axes are the conductivity's principal ones, which are found anew at each doping and temperature.", "While one sign of carrier conducts, the coefficient depends on how the relaxation time changes with energy, and not on its length. The second set of values has scattering in proportion to the density of states, which in doped crystals missed measurements by more, nearly always falling short, and sometimes had the wrong sign.", "The highest power factor is sought among the dopings of 10¹⁷ to 10²¹ per cm³ that give the coefficient the carriers' own sign, and leave the Fermi level within 0.5 eV of the gap.", "Doping only moves the Fermi level in the static crystal's bands, which is crude at 10²¹ per cm³. Phonon drag and polarons are left out, and whether the crystal can be so doped or so heated isn't calculated.", "The remaining notes are on the crystal's structure and ground state.", "The gap in r²SCAN is typically 20 to 30% too narrow, by our tests."], "caution": "Some of these results are doubtful; see the notes after them.", "structure": {"cell": {"a": 8.907, "b": 6.318, "c": 10.511, "beta": 109.75}, "sites": [["K", "8f", 0.1365, 0.1603, 0.1346], ["H", "8f", 0.0354, 0.4168, 0.691], ["C", "8f", 0.2302, 0.3244, 0.5523], ["O", "4e", 0, 0.4891, 0.25], ["O", "8f", 0.1167, 0.2665, 0.5904], ["O", "8f", 0.1857, 0.0139, 0.4084]], "relaxed_in": "r²SCAN", "starting_structure": "a calculated one from the Materials Project"}, "values": {"net_doping_per_cm3": [1e+18, 1e+19, 1e+20, 1e+21], "seebeck_coefficient_microvolt_per_K": {"300 K": [-748, -549, -351, -149], "600 K": [-780, -582, -383, -179], "900 K": [-795, -596, -397, -194]}, "seebeck_coefficient_with_scattering_by_density_of_states_microvolt_per_K": {"300 K": [-747, -549, -352, -160], "600 K": [-787, -589, -390, -187], "900 K": [-798, -600, -401, -197]}, "seebeck_coefficient_by_axis_microvolt_per_K": {"best conducting": {"300 K": [-746, -547, -349, -148], "600 K": [-778, -580, -381, -177], "900 K": [-792, -593, -394, -191]}, "second": {"300 K": [-746, -548, -349, -147], "600 K": [-780, -582, -383, -180], "900 K": [-797, -599, -400, -197]}, "third": {"300 K": [-755, -557, -358, -155], "600 K": [-784, -586, -387, -183], "900 K": [-796, -598, -399, -195]}}, "conductivity_over_relaxation_time_1e18_per_ohm_m_s": {"300 K": [0.0048, 0.048, 0.47, 4.4], "600 K": [0.0036, 0.036, 0.36, 3.3], "900 K": [0.0028, 0.028, 0.27, 2.5]}, "conductivity_over_relaxation_time_by_axis_1e18_per_ohm_m_s": {"best conducting": {"300 K": [0.006, 0.06, 0.59, 5.4], "600 K": [0.0044, 0.044, 0.44, 4.0], "900 K": [0.0034, 0.034, 0.33, 3.1]}, "second": {"300 K": [0.0057, 0.057, 0.57, 5.2], "600 K": [0.0043, 0.043, 0.42, 3.9], "900 K": [0.0033, 0.033, 0.33, 3.0]}, "third": {"300 K": [0.0026, 0.026, 0.26, 2.5], "600 K": [0.0021, 0.021, 0.2, 1.9], "900 K": [0.0016, 0.016, 0.16, 1.5]}}, "fermi_level_above_the_conduction_band_bottom_eV": {"300 K": [-0.17, -0.11, -0.05, 0.02], "600 K": [-0.39, -0.27, -0.15, -0.02], "900 K": [-0.62, -0.44, -0.26, -0.07]}, "conductivity_mass_in_electron_masses": {"300 K": [5.9, 5.9, 6.0, 6.5], "600 K": [7.9, 7.9, 7.9, 8.6], "900 K": [10, 10, 10, 11]}, "seebeck_mass_in_electron_masses": {"300 K": [7.2, 7.2, 7.1, 6.0], "600 K": [4.6, 4.6, 4.5, 4.0], "900 K": [3.4, 3.4, 3.4, 3.0]}, "highest_power_factor_over_relaxation_time_1e10_W_per_m_K2_s": {"300 K": 10, "600 K": 11, "900 K": 9.5}, "doping_at_that_power_factor_per_cm3": {"300 K": 7e+20, "600 K": 8e+20, "900 K": 9e+20}, "seebeck_coefficient_at_that_power_factor_microvolt_per_K": {"300 K": -187, "600 K": -197, "900 K": -201}, "gap_of_these_bands_eV": 3.97}, "ground_state": {"method": "r²SCAN", "program": "dft", "energy_above_hull_meV_per_atom": 46, "magnetic_order": "none"}, "notes_on_the_results": {"notes": ["The electrons are so heavy that they may hop rather than move in bands, which the calculation assumes.", "The bands have a gap of 3.97 eV, against a gap of 3.97 eV without spin–orbit coupling.", "Within 0.3 eV of their bottom, the conduction bands have minima at the zone-boundary point k = (0.5, 0.5, −0.5) (2 valleys) and at a point near k = (0, 0.47, 0.5) (2 valleys, 0.16 eV higher). Here k is in the reciprocal axes of the conventional cell. Valleys with a barrier of under 15 meV between them count as one. Where two bands cross, the interpolation can make the crossing look like a valley.", "The sums count the calculated bands' states within 1.2 eV of the band edges, with BoltzTraP2's limit on the Fermi function's argument (fd._FD_XMAX) set to 60. For the second set, our script finds the mean squared velocity at each energy in bins of 0.005 meV, on up to eight randomly shifted k-meshes.", "BoltzTraP2 interpolated the bands from 275 k-points that symmetry leaves distinct, and misses further points near the edges by about 1 meV. The crystal's lattice planes lie up to 9.9 Å apart, so each k-point near a band edge was put on a line of 12 across the zone, at right angles to those planes. As a check, the sums were repeated with lines of half as many, and with a Fourier series that is smoother from one line to the next, each time with other random shifts. That changes the given tables of Seebeck coefficients and conductivities by 2% or less, with a coefficient's size taken as at least 86 μV/K and at most 500."]}, "run_times": {"this_property": ["r²SCAN+SOC single point with band energies, 2 runs (22 atoms, 36 k-points): 21 s (bands at 44 k-points) and 21 s (bands at 56 k-points) on 16 vCPUs (AMD EPYC).", "r²SCAN+SOC single point with band energies (22 atoms, 36 k-points, bands at 213 k-points): 59 s on 16 vCPUs (Intel Xeon).", "BoltzTraP2, band interpolation and Boltzmann transport, 3 runs (22 atoms, 8 bands): from 14 s to 14 s (both of those: 275 irreducible k-points) on 4 vCPUs (AMD EPYC), summing to 42 s.", "BoltzTraP2, band interpolation and search for valleys (22 atoms, 8 bands, 68 irreducible k-points): 2 s on 4 vCPUs (Intel Xeon).", "Together these used 30 vCPU-minutes."]}}